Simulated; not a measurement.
{"formula": "CuTa2O6", "space_group": "C2/m", "property": "band gap and magnetic moments under pressure", "method": {"name": "r²SCAN, from cells of slightly less and more volume with the shape and atoms relaxed, at 0 K", "program": "dft", "known_error": "In our tests of r²SCAN on nine mostly stiff crystals without moments, the gap's dE/d ln V was on average 1.0 eV from the measured one and its dE/dP 7 meV per GPa, though a soft crystal's error per GPa can be many times that, and those tests say nothing of a magnet's slopes."}, "notes": ["The slopes leave out spin–orbit coupling, which can change them.", "The remaining notes are on the crystal's structure and ground state.", "r²SCAN can choose the wrong magnetic order, or give one to a crystal that really has none."], "caution": "Some of these results are doubtful; see the notes after them.", "values": {"gap_slope_with_pressure_meV_per_GPa": -1.2, "gap_slope_with_log_volume_eV": 0.15, "least_direct_gap_slope_with_log_volume_eV": 0.05, "log_moment_slope_with_log_volume": 0.08, "hydrostatic_bulk_modulus_GPa": 125}, "structure": {"cell": {"a": 9.785, "b": 3.788, "c": 6.379, "beta": 113.74}, "sites": [["Cu", "2a", 0, 0, 0], ["Ta", "4i", 0.1834, 0, 0.6498], ["O", "4i", 0.0108, 0, 0.7111], ["O", "4i", 0.3035, 0, 0.4293], ["O", "4i", 0.3451, 0, 0.9163]], "relaxed_in": "r²SCAN", "starting_structure": "a calculated one from the Open Quantum Materials Database"}, "ground_state": {"method": "r²SCAN", "program": "dft", "energy_above_hull_meV_per_atom": 86, "band_gap_eV": 1.24, "band_gap_with_spin_orbit_eV": 1.23, "magnetic_order": "antiferromagnetic"}, "notes_on_the_results": {"notes": ["With 2% less and more volume (steps of 0.02 in ln V), and the shape and atoms relaxed, in the same magnetic order, the pressure changes by +2.61 and −2.40 GPa, which is a bulk modulus of 125 GPa. Each 1% of volume changes a by 0.28%, b by 0.25% and c by 0.40%, and the angles too.", "The r²SCAN gap changes by −5 meV when squeezed and by +1 meV when stretched, so dE/d ln V is 0.15 eV and dE/dP is −1.2 meV per GPa. The two sides differ, so that slope is rough.", "The least direct gap changes by −1 meV when squeezed and by +1 meV when stretched, so its dE/d ln V is 0.05 eV and its dE/dP is −0.4 meV per GPa.", "The integral of the spin density's size, which is 0.11 μB per atom, changes by −0.16% when squeezed and by +0.14% when stretched, so d ln m/d ln V is 0.08.", "Its elastic constants didn't settle whether the structure is mechanically stable, and these results are for it with its symmetry kept.", "A slope of under 1 eV in the volume is within the method's error, so even its sign is unsure.", "The remaining notes are on the crystal's structure and ground state.", "Another structure of this formula, one from OQMD in space group Pmmm, lies 83 meV per atom below the crystal.", "Another structure of this formula, one from the Materials Project in space group P4_2/mnm, lies 45 meV per atom below the crystal.", "Without a U, the gap in r²SCAN of a compound with moments on an open d shell can be several times too narrow."]}, "run_times": {"this_property": ["r²SCAN relaxation in a fixed cell, 7 runs (18 atoms, 200 k-points, spin-polarised): from 48 s (4 steps) to 78 s (6 steps) on 16 vCPUs (Intel Xeon), summing to 7.3 min.", "r²SCAN single point with band energies, 3 runs (18 atoms, 200 k-points, spin-polarised): from 28 s (bands at 64 k-points) to 36 s (bands at 63 k-points) on 16 vCPUs (Intel Xeon), summing to 93 s.", "Together these used 2.4 vCPU-hours."]}}